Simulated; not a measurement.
{"material": "Sb(0001) on Sr₂TiO₄(001) (K₂NiF₄ structure)", "family": "metal films on oxides and halides", "design": {"metal": "Sb(0001)", "substrate": "Sr2TiO4(001)"}, "interface": "Sb(0001) on Sr₂TiO₄(001) (K₂NiF₄ structure)", "metal_structure": "α-arsenic", "model": "A clean film on a clean face, at 0 K. It is strained to a common cell with at least six of its atoms to a layer, and never to a smaller one or a multiple of that, even where the two lattices match, so it usually meets the face at many different sites. The work of adhesion is the work to part them, or twice the metal's surface energy if that is less. The contact angle follows from it by the Young–Dupré equation.", "method": "r²SCAN+rVV10 with PAW, in the DFT code. The learned potential PET-MAD searched for the face's reconstruction and the film's placing, and DFT relaxed the lowest that it found, with the ceramic's lower half held and the film's outer layers rigid. There is no dipole correction. Each material's crystal, the ceramic's surface energy and the metal's were calculated once beforehand, and aren't among this design's timed runs. The crystals are from the DFT code, and a surface energy whose method isn't given above is from the DFT code.", "check_against_measurements": {"summary": "The work of adhesion was compared with published wetting, mostly read at second hand (Harding 1970, Ogino 1973, Li 1992, Gladkikh 2015, and others). Nearly all is of liquid drops, whose works were divided by 0.78, the median ratio of the liquids' measured tensions to the calculated surface energies. On 46 pairs, changes were 0.73 J/m² off, against 0.84 for predicting none, but changes of substrate alone were no better than predicting none, and Fe, Co and Ni on silica came out about 1 J/m² too low. So the least change is supported only for a change of metal. A single contact angle, fitted to all pairs, does better, at 0.60. Pairs that reacted in the laboratory were left out, though some are allowed here, such as Ti on MgO. The angle was not scored, and the height and the barrier are unchecked. Three pairs that were found later, on Y₂O₃ and BaTiO₃, were missed by 0.4 to 0.6 J/m², and leave those figures nearly as they are. Only 16 of the listed crystals were compared, so the rest are unchecked, as are films of Sb, Bi and compounds.", "properties": {"work of adhesion": {"bar": "missed, with an error in a change of 0.73 J/m² where at most 0.45 was allowed, and 73% of signs right where 80% were needed", "least_change_taken_as_resolved": "0.8 J/m²"}}, "failed": {"a work of adhesion's change between two substrates": "an error in a change of 0.68 J/m², against a bar of 0.45 and 0.60 for predicting no change"}}, "known_limit": "The work to part is the strained film's, while the metal's surface energy is the unstrained one. The contact angle, the cap on the work of adhesion and any interface energy therefore mix the two, and may be biased where the strain changes the film's area by over 5%, as it does in this cell. The size of that bias wasn't calculated.", "warnings": ["There is no Hubbard U, and no spin unless the metal is a magnet, so electrons that pass to the oxide's cations are poorly described."], "work_of_adhesion_J_per_m2": 0.35, "work_to_part_J_per_m2": 0.35, "work_to_part_before_sides_relax_J_per_m2": 0.36, "work_to_part_by_PET_MAD_J_per_m2": 0.28, "given_back_as_sides_relax_J_per_m2": {"film": 0.0, "ceramic": 0.0}, "contact_angle_degrees": null, "metal_surface_energy_J_per_m2": 0.3, "ceramic_surface_energy_mean_of_both_faces_J_per_m2": 0.91, "first_layer_above_highest_ceramic_atom_angstrom": 3.2, "first_layer_to_nearest_ceramic_atom": {"Sb–O": {"least_angstrom": 3.56, "mean_angstrom": 3.78, "film_atoms": 7, "film_atoms_near_the_least": 5, "near_means_within_angstrom": 0.35}, "Sb–Sr": {"least_angstrom": 3.45, "mean_angstrom": 3.57, "film_atoms": 7, "film_atoms_near_the_least": 6, "near_means_within_angstrom": 0.35}, "Sb–Ti": {"least_angstrom": 5.36, "mean_angstrom": 5.53, "film_atoms": 7, "film_atoms_near_the_least": 5, "near_means_within_angstrom": 0.35}}, "in_the_top_angstrom_of_a_cell_of_the_bare_face": "1 O and 1 Sr", "area_angstrom2": 120.1, "film_principal_strains": [0.0339, 0.0233], "angle_as_laid_between_film_shortest_in_plane_bond_and_face_shortest_repeat_degrees": 0.0, "k_mesh": [4, 2, 1], "electron_barrier_with_HSE06_edges_eV": 2.57, "ceramic_HSE06_gap_on_its_mesh_eV": 3.53, "barrier_range_over_the_middle_atoms_eV": 0.12, "barrier_definition": "The bulk's HSE06 conduction edge, lined up on the electrostatic potential at the slab's middle atoms, less the slab's r²SCAN+rVV10 Fermi level. The range is the span of those atoms' line-ups. That span is between single sites of a thin, relaxed slab, and isn't the mean's error. In 173 test designs the innermost atoms alone moved the mean by at most about 0.25 eV.", "crystals": ["Sr₂TiO₄ is indexed in I4/mmm, with a = 3.875 Å, c = 12.558 Å, as DFT relaxed it. It started from the Crystallography Open Database's entry 1517788, which PET-MAD relaxed first.", "Sb is indexed in R-3m, with a = 4.328 Å, c = 11.344 Å, as DFT relaxed it. It started from the Crystallography Open Database's entry 9009655, which PET-MAD relaxed first."], "structure_relaxed_by_PET_MAD": {"cell_angstrom": [[-7.75, 0.0, 0.0], [-3.875, -15.5, 0.0], [0.0, 0.0, 33.715]], "elements": ["O", "O", "O", "O", "O", "O", "O", "O", "Sr", "Sr", "Sr", "Sr", "Sr", "Sr", "Sr", "Sr", "Ti", "Ti", "Ti", "Ti", "Ti", "Ti", "Ti", "Ti", "O", "O", "O", "O", "O", "O", "O", "O", "O", "O", "O", "O", "O", "O", "O", "O", "Sr", "Sr", "Sr", "Sr", "Sr", "Sr", "Sr", "Sr", "O", "O", "O", "O", "O", "O", "O", "O", "O", "O", "O", "O", "O", "O", "O", "O", "Sr", "Sr", "Sr", "Sr", "Sr", "Sr", "Sr", "Sr", "Ti", "Ti", "Ti", "Ti", "Ti", "Ti", "Ti", "Ti", "O", "O", "O", "O", "O", "O", "O", "O", "O", "O", "O", "O", "O", "O", "O", "O", "Sr", "Sr", "Sr", "Sr", "Sr", "Sr", "Sr", "Sr", "O", "O", "O", "O", "O", "O", "O", "O", "Sb", "Sb", "Sb", "Sb", "Sb", "Sb", "Sb", "Sb", "Sb", "Sb", "Sb", "Sb", "Sb", "Sb", "Sb", "Sb", "Sb", "Sb", "Sb", "Sb", "Sb", "Sb", "Sb", "Sb", "Sb", "Sb", "Sb", "Sb", "Sb", "Sb", "Sb", "Sb", "Sb", "Sb", "Sb", "Sb", "Sb", "Sb", "Sb", "Sb", "Sb", "Sb"], "positions_angstrom": [[-7.748, -11.622, 5.5], [-7.748, -7.747, 5.5], [-7.748, -3.872, 5.5], [-3.874, -11.622, 5.5], [-3.874, -7.747, 5.5], [-3.874, -3.872, 5.5], [-7.748, -15.497, 5.5], [-11.624, -15.497, 5.5], [-5.816, -9.691, 5.659], [-5.816, -5.816, 5.659], [-5.816, -1.941, 5.659], [-9.691, -9.691, 5.659], [-1.941, -5.816, 5.659], [-1.941, -1.941, 5.659], [-5.816, -13.566, 5.659], [-9.691, -13.566, 5.659], [-7.751, -11.627, 7.447], [-7.751, -7.752, 7.447], [-7.751, -3.877, 7.447], [-3.876, -11.627, 7.447], [-3.876, -7.752, 7.447], [-3.876, -3.877, 7.447], [-3.876, -0.002, 7.447], [-0.001, -0.002, 7.447], [-5.814, -11.628, 7.456], [-5.814, -7.753, 7.456], [-5.814, -3.878, 7.456], [-9.689, -11.628, 7.456], [-1.939, -7.753, 7.456], [-1.939, -3.878, 7.456], [-1.939, -0.003, 7.456], [-5.814, -0.003, 7.456], [-7.754, -9.689, 7.457], [-7.754, -5.814, 7.457], [-7.754, -1.939, 7.457], [-3.879, -9.689, 7.457], [-3.879, -5.814, 7.457], [-3.879, -1.939, 7.457], [-7.754, -13.564, 7.457], [-3.879, -13.564, 7.457], [-5.812, -9.687, 9.307], [-5.812, -5.812, 9.307], [-5.812, -1.938, 9.307], [-9.687, -9.687, 9.307], [-1.938, -5.812, 9.307], [-1.938, -1.938, 9.307], [-5.812, -13.562, 9.307], [-9.687, -13.562, 9.307], [-7.75, -11.625, 9.466], [-7.75, -7.75, 9.466], [-7.75, -3.875, 9.466], [-3.875, -11.625, 9.466], [-3.875, -7.75, 9.466], [-3.875, -3.875, 9.466], [-3.875, 0.0, 9.466], [0.0, 0.0, 9.466], [-5.806, -9.689, 11.778], [-5.803, -5.817, 11.777], [-5.801, -1.942, 11.776], [-9.669, -9.689, 11.78], [-1.924, -5.816, 11.777], [-1.928, -1.935, 11.776], [-5.803, -13.562, 11.778], [-9.675, -13.562, 11.778], [-7.747, -11.625, 11.959], [-7.748, -7.753, 11.958], [-7.748, -3.878, 11.959], [-3.874, -11.626, 11.96], [-3.873, -7.752, 11.959], [-3.874, -3.879, 11.957], [-3.872, 0.0, 11.959], [0.0, 0.001, 11.957], [-5.81, -9.689, 13.828], [-5.809, -5.815, 13.825], [-5.809, -1.94, 13.819], [-9.683, -9.689, 13.828], [-1.934, -5.814, 13.825], [-1.933, -1.939, 13.82], [-5.809, -13.563, 13.827], [-9.684, -13.564, 13.825], [-7.741, -9.691, 13.812], [-7.741, -5.814, 13.802], [-7.741, -1.94, 13.794], [-3.865, -9.691, 13.788], [-3.866, -5.817, 13.794], [-3.866, -1.942, 13.796], [-7.741, -13.567, 13.803], [-3.866, -13.565, 13.795], [-5.809, -11.626, 13.799], [-5.809, -7.753, 13.798], [-5.805, -3.879, 13.798], [-9.676, -11.627, 13.804], [-1.926, -7.752, 13.803], [-1.929, -3.877, 13.795], [-1.93, -0.001, 13.799], [-5.804, -0.003, 13.796], [-7.744, -11.629, 15.656], [-7.743, -7.75, 15.654], [-7.741, -3.88, 15.643], [-3.869, -11.629, 15.636], [-3.869, -7.749, 15.637], [-3.867, -3.866, 15.634], [-7.742, -15.498, 15.644], [-3.866, -15.514, 15.634], [-5.788, -9.688, 15.741], [-5.801, -5.821, 15.738], [-5.804, -1.942, 15.734], [-9.685, -9.687, 15.743], [-1.928, -5.809, 15.739], [-1.928, -1.936, 15.734], [-5.801, -13.554, 15.739], [-9.677, -13.567, 15.74], [-15.32, -18.556, 19.22], [-11.446, -16.346, 19.218], [-15.303, -14.141, 19.182], [-15.334, -22.988, 19.229], [-19.179, -20.762, 19.18], [-15.334, -27.415, 19.229], [-19.169, -25.2, 19.152], [-12.741, -18.57, 20.643], [-16.616, -16.329, 20.643], [-12.743, -14.134, 20.649], [-12.736, -22.992, 20.602], [-16.619, -20.765, 20.647], [-20.486, -27.406, 20.6], [-16.622, -25.199, 20.649], [-17.91, -18.559, 22.924], [-14.036, -16.345, 22.924], [-10.161, -14.131, 22.924], [-17.91, -22.988, 22.924], [-14.036, -20.773, 22.924], [-17.91, -27.416, 22.924], [-14.036, -25.202, 22.924], [-15.327, -18.559, 24.434], [-11.452, -16.345, 24.434], [-15.327, -14.131, 24.434], [-15.327, -22.988, 24.434], [-19.202, -20.773, 24.434], [-15.327, -27.416, 24.434], [-19.202, -25.202, 24.434], [-12.744, -18.559, 26.705], [-16.619, -16.345, 26.705], [-12.744, -14.131, 26.705], [-12.744, -22.988, 26.705], [-16.619, -20.774, 26.705], [-20.494, -27.416, 26.705], [-16.619, -25.202, 26.705], [-17.91, -18.559, 28.215], [-14.036, -16.345, 28.215], [-10.161, -14.131, 28.215], [-17.91, -22.988, 28.215], [-14.036, -20.773, 28.215], [-17.91, -27.416, 28.215], [-14.036, -25.202, 28.215]]}, "structure_relaxed_by_DFT": {"cell_angstrom": [[-7.75, 0.0, 0.0], [-3.875, -15.5, 0.0], [0.0, 0.0, 33.715]], "elements": ["O", "O", "O", "O", "O", "O", "O", "O", "Sr", "Sr", "Sr", "Sr", "Sr", "Sr", "Sr", "Sr", "Ti", "Ti", "Ti", "Ti", "Ti", "Ti", "Ti", "Ti", "O", "O", "O", "O", "O", "O", "O", "O", "O", "O", "O", "O", "O", "O", "O", "O", "Sr", "Sr", "Sr", "Sr", "Sr", "Sr", "Sr", "Sr", "O", "O", "O", "O", "O", "O", "O", "O", "O", "O", "O", "O", "O", "O", "O", "O", "Sr", "Sr", "Sr", "Sr", "Sr", "Sr", "Sr", "Sr", "Ti", "Ti", "Ti", "Ti", "Ti", "Ti", "Ti", "Ti", "O", "O", "O", "O", "O", "O", "O", "O", "O", "O", "O", "O", "O", "O", "O", "O", "Sr", "Sr", "Sr", "Sr", "Sr", "Sr", "Sr", "Sr", "O", "O", "O", "O", "O", "O", "O", "O", "Sb", "Sb", "Sb", "Sb", "Sb", "Sb", "Sb", "Sb", "Sb", "Sb", "Sb", "Sb", "Sb", "Sb", "Sb", "Sb", "Sb", "Sb", "Sb", "Sb", "Sb", "Sb", "Sb", "Sb", "Sb", "Sb", "Sb", "Sb", "Sb", "Sb", "Sb", "Sb", "Sb", "Sb", "Sb", "Sb", "Sb", "Sb", "Sb", "Sb", "Sb", "Sb"], "positions_angstrom": [[-7.748, -11.622, 5.5], [-7.748, -7.747, 5.5], [-7.748, -3.872, 5.5], [-3.874, -11.622, 5.5], [-3.874, -7.747, 5.5], [-3.874, -3.872, 5.5], [-7.748, -15.497, 5.5], [-11.624, -15.497, 5.5], [-5.816, -9.691, 5.659], [-5.816, -5.816, 5.659], [-5.816, -1.941, 5.659], [-9.691, -9.691, 5.659], [-1.941, -5.816, 5.659], [-1.941, -1.941, 5.659], [-5.816, -13.566, 5.659], [-9.691, -13.566, 5.659], [-7.751, -11.627, 7.447], [-7.751, -7.752, 7.447], [-7.751, -3.877, 7.447], [-3.876, -11.627, 7.447], [-3.876, -7.752, 7.447], [-3.876, -3.877, 7.447], [-3.876, -0.002, 7.447], [-0.001, -0.002, 7.447], [-5.814, -11.628, 7.456], [-5.814, -7.753, 7.456], [-5.814, -3.878, 7.456], [-9.689, -11.628, 7.456], [-1.939, -7.753, 7.456], [-1.939, -3.878, 7.456], [-1.939, -0.003, 7.456], [-5.814, -0.003, 7.456], [-7.754, -9.689, 7.457], [-7.754, -5.814, 7.457], [-7.754, -1.939, 7.457], [-3.879, -9.689, 7.457], [-3.879, -5.814, 7.457], [-3.879, -1.939, 7.457], [-7.754, -13.564, 7.457], [-3.879, -13.564, 7.457], [-5.812, -9.687, 9.307], [-5.812, -5.812, 9.307], [-5.812, -1.938, 9.307], [-9.687, -9.687, 9.307], [-1.938, -5.812, 9.307], [-1.938, -1.938, 9.307], [-5.812, -13.562, 9.307], [-9.687, -13.562, 9.307], [-7.75, -11.625, 9.466], [-7.75, -7.75, 9.466], [-7.75, -3.875, 9.466], [-3.875, -11.625, 9.466], [-3.875, -7.75, 9.466], [-3.875, -3.875, 9.466], [-3.875, 0.0, 9.466], [0.0, 0.0, 9.466], [-5.819, -9.687, 11.769], [-5.819, -5.814, 11.769], [-5.818, -1.94, 11.769], [-9.69, -9.688, 11.77], [-1.941, -5.812, 11.769], [-1.943, -1.936, 11.769], [-5.82, -13.561, 11.769], [-9.691, -13.563, 11.769], [-7.758, -11.626, 11.92], [-7.758, -7.75, 11.92], [-7.757, -3.874, 11.92], [-3.881, -11.625, 11.919], [-3.881, -7.75, 11.919], [-3.882, -3.875, 11.919], [-3.882, -0.001, 11.92], [-0.007, 0.0, 11.919], [-5.826, -9.688, 13.774], [-5.826, -5.813, 13.775], [-5.823, -1.938, 13.777], [-9.693, -9.688, 13.778], [-1.944, -5.812, 13.777], [-1.948, -1.937, 13.778], [-5.825, -13.562, 13.775], [-9.694, -13.563, 13.777], [-7.757, -9.688, 13.77], [-7.758, -5.812, 13.769], [-7.758, -1.935, 13.767], [-3.882, -9.688, 13.764], [-3.882, -5.814, 13.763], [-3.883, -1.94, 13.767], [-7.758, -13.564, 13.769], [-3.882, -13.561, 13.762], [-5.826, -11.624, 13.766], [-5.826, -7.751, 13.766], [-5.824, -3.877, 13.767], [-9.691, -11.626, 13.768], [-1.941, -7.75, 13.768], [-1.944, -3.874, 13.767], [-1.948, 0.001, 13.767], [-5.819, -0.002, 13.766], [-7.764, -11.632, 15.576], [-7.764, -7.744, 15.578], [-7.765, -3.858, 15.568], [-3.888, -11.619, 15.545], [-3.889, -7.756, 15.544], [-3.889, -3.891, 15.552], [-7.765, -15.517, 15.568], [-3.889, -15.483, 15.554], [-5.816, -9.687, 15.725], [-5.816, -5.818, 15.724], [-5.816, -1.942, 15.724], [-9.69, -9.688, 15.724], [-1.941, -5.81, 15.724], [-1.941, -1.934, 15.725], [-5.815, -13.556, 15.724], [-9.693, -13.568, 15.722], [-15.272, -18.536, 18.936], [-11.396, -16.36, 18.935], [-15.259, -14.101, 18.89], [-15.283, -22.976, 18.978], [-19.13, -20.791, 18.882], [-15.279, -27.423, 18.981], [-19.128, -25.202, 18.864], [-12.697, -18.578, 20.369], [-16.573, -16.317, 20.372], [-12.712, -14.144, 20.395], [-12.688, -22.993, 20.361], [-16.586, -20.751, 20.394], [-20.44, -27.399, 20.377], [-16.593, -25.198, 20.4], [-17.879, -18.557, 22.609], [-14.004, -16.342, 22.609], [-10.129, -14.128, 22.609], [-17.879, -22.985, 22.609], [-14.004, -20.771, 22.609], [-17.879, -27.414, 22.609], [-14.004, -25.199, 22.609], [-15.296, -18.557, 24.119], [-11.421, -16.342, 24.119], [-15.296, -14.128, 24.119], [-15.296, -22.985, 24.119], [-19.171, -20.771, 24.119], [-15.296, -27.414, 24.119], [-19.171, -25.2, 24.119], [-12.712, -18.557, 26.39], [-16.587, -16.342, 26.39], [-12.712, -14.128, 26.39], [-12.712, -22.985, 26.39], [-16.587, -20.771, 26.39], [-20.462, -27.414, 26.39], [-16.587, -25.2, 26.39], [-17.879, -18.557, 27.9], [-14.004, -16.342, 27.9], [-10.129, -14.128, 27.9], [-17.879, -22.985, 27.9], [-14.004, -20.771, 27.9], [-17.879, -27.414, 27.9], [-14.004, -25.199, 27.9]]}, "notes_on_the_results": {"why_null": "Values of contact_angle_degrees that aren't known to be sound are left out."}, "run_times": ["search of a film's placings with PET-MAD (154 atoms): 141 s on 16 vCPUs (AMD EPYC).", "r²SCAN+rVV10 relaxation of a slab, 5 runs (42 to 154 atoms): 45 to 740 s each on 16 vCPUs (AMD EPYC, Intel Xeon).", "r²SCAN+rVV10 relaxation of a joined cell (154 atoms): 276 s on 32 vCPUs (AMD EPYC).", "r²SCAN+rVV10 relaxation of a bare slab, 2 runs (112 atoms): 152 to 166 s each on 16 vCPUs (AMD EPYC, Intel Xeon).", "r²SCAN+rVV10 relaxation of a bare film in the DFT code, 2 runs (42 atoms): 55 to 159 s each on 16 vCPUs (AMD EPYC, Intel Xeon).", "r²SCAN+rVV10 single point of a crystal (7 atoms): 15 s on 16 vCPUs (Intel Xeon).", "HSE06 single point of a crystal (7 atoms): 35 s on 16 vCPUs (Intel Xeon).", "r²SCAN+rVV10 single point of a joined cell (154 atoms): 83 s on 32 vCPUs (AMD EPYC)."]}